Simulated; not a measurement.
{"material": "amorphous Zr₀.₇La₀.₃O₁.₁₃N₀.₄₈ on monolayer MoS₂", "family": "amorphous insulators on monolayer channels", "design": {"channel": "MoS2", "host": "Zr", "guest": "La", "share": 0.3, "nitrogen": 0.3}, "what": "one cell of amorphous Zr₀.₇La₀.₃O₁.₁₃N₀.₄₈", "formula": "La11Zr26N17O43", "method": "Quenched from the melt with the learned potential PET-MAD, which also gave the vibrations, and relaxed with its cell in r²SCAN (our DFT code). The gap with vibrations is from one snapshot, so its difference from the gap at rest is noisy. A gap is at Γ. It passes over one filled level for every 20 anions, and up to as many empty ones that are spread over fewer than ten atoms. The optical permittivity is from r²SCAN in VASP.", "check_against_measurements": {"summary": "This method failed its check, against 20 barriers for holes by photoemission on MoS₂ and WS₂ of one or more layers. A change of insulator was 1.31 eV off (root mean square), where 0.5 was allowed and predicting no change gives 1.28. The values were 1.0 eV off, and the worst, one each of TiO₂ and ZnO, 2.5 eV. Three changes of channel on silica were 0.95 eV off, against 0.57. Six conduction edges by internal photoemission were from 0.4 eV too low to 1.4 eV too high. These figures are from before hydrogen was tethered to the anions in the melt. The channel's gap, which the barrier for electrons subtracts, is unchecked, as are the density, the permittivity and the bonds.", "properties": {}}, "caveats": ["By our own rule, a cell is partly crystallised if its cations' strongest Bragg peak is over half a perfect crystal's. Glassy ones have 0.15 to 0.4 of it, and some lie between.", "The hybrid's gaps of these glasses can miss those of real films by about 2 eV either way. Silica's is 9.9 eV against a measured 8.9 (Afanas'ev and Stesmans, 2000)."], "quench_ps": 13.8, "partly_crystallised": false, "density_g_cm3": 5.233, "optical_permittivity_zz": 4.791, "gap_ev": {"r2scan": 2.823, "hse06": 3.612, "dielectric_dependent_pbe0": 4.036, "dielectric_dependent_pbe0_with_vibrations": 3.773}, "cations": {"La": {"anions_around": 6.636, "median_bond_angstrom": 2.506}, "Zr": {"anions_around": 5.731, "median_bond_angstrom": 2.137}}, "largest_force_left_ev_angstrom": 0.043, "structure_from_learned_potential": {"lattice_angstrom": [[11.515, 0.0, 0.0], [0.0, 11.515, 0.0], [0.0, 0.0, 11.515]], "sites_fractional": [["Zr", 0.6598, 0.5988, 0.7078], ["O", 0.8419, 0.5958, 0.6818], ["La", 0.1358, 0.6551, 0.6391], ["O", 0.7831, 0.9152, 0.0516], ["O", 0.234, 0.0391, 0.4769], ["O", 0.4459, 0.1439, 0.6615], ["La", 0.3814, 0.9238, 0.3435], ["La", 0.5916, 0.2864, 0.7981], ["Zr", 0.1047, 0.3502, 0.5316], ["Zr", 0.3777, 0.4834, 0.6004], ["Zr", 0.6584, 0.7748, 0.4256], ["Zr", 0.6862, 0.227, 0.0765], ["Zr", 0.2732, 0.347, 0.8199], ["O", 0.8238, 0.8511, 0.4381], ["O", 0.5074, 0.8747, 0.5016], ["O", 0.9299, 0.0145, 0.692], ["Zr", 0.5715, 0.0325, 0.5763], ["O", 0.4545, 0.5796, 0.0458], ["La", 0.0911, 0.629, 0.9594], ["O", 0.9964, 0.6249, 0.4812], ["O", 0.708, 0.4577, 0.8181], ["N", 0.1755, 0.0256, 0.7476], ["O", 0.2255, 0.4923, 0.4691], ["O", 0.0158, 0.2562, 0.209], ["Zr", 0.8059, 0.0036, 0.3474], ["N", 0.6678, 0.7752, 0.6295], ["Zr", 0.3673, 0.1212, 0.0796], ["Zr", 0.9515, 0.9296, 0.0801], ["O", 0.5563, 0.3285, 0.0053], ["Zr", 0.3797, 0.5897, 0.8775], ["O", 0.4718, 0.8265, 0.1125], ["N", 0.2114, 0.2651, 0.4064], ["O", 0.1354, 0.2611, 0.8845], ["N", 0.5366, 0.1054, 0.1341], ["O", 0.2646, 0.3176, 0.6423], ["Zr", 0.0853, 0.008, 0.5769], ["O", 0.7999, 0.3585, 0.1143], ["O", 0.3765, 0.2128, 0.8861], ["N", 0.5288, 0.6646, 0.333], ["Zr", 0.4162, 0.6696, 0.202], ["Zr", 0.3425, 0.0598, 0.7903], ["O", 0.2975, 0.5328, 0.229], ["O", 0.0609, 0.2024, 0.6195], ["N", 0.0062, 0.0209, 0.9407], ["La", 0.7597, 0.9838, 0.8472], ["N", 0.2846, 0.7331, 0.9112], ["N", 0.5418, 0.5522, 0.5815], ["La", 0.8417, 0.1853, 0.5869], ["O", 0.4406, 0.4237, 0.7708], ["O", 0.4359, 0.9134, 0.7411], ["Zr", 0.4272, 0.4061, 0.0902], ["N", 0.3251, 0.9835, 0.9493], ["O", 0.0639, 0.5455, 0.1539], ["N", 0.0554, 0.7656, 0.7995], ["O", 0.9591, 0.3672, 0.425], ["N", 0.5155, 0.6843, 0.8074], ["N", 0.6964, 0.09, 0.47], ["Zr", 0.4753, 0.7649, 0.6476], ["N", 0.4344, 0.3525, 0.4704], ["O", 0.2479, 0.5214, 0.7573], ["O", 0.2846, 0.0341, 0.2053], ["N", 0.7395, 0.6089, 0.4438], ["Zr", 0.1428, 0.8885, 0.8857], ["N", 0.3111, 0.2822, 0.155], ["Zr", 0.334, 0.1955, 0.5203], ["Zr", 0.6154, 0.9394, 0.1223], ["Zr", 0.3196, 0.3883, 0.3327], ["N", 0.7662, 0.1607, 0.2365], ["La", 0.5828, 0.2145, 0.3378], ["Zr", 0.436, 0.8432, 0.9265], ["O", 0.284, 0.7613, 0.2782], ["La", 0.1269, 0.6352, 0.3134], ["O", 0.2825, 0.4466, 0.9699], ["La", 0.8847, 0.7891, 0.6131], ["O", 0.0719, 0.8111, 0.0495], ["La", 0.1181, 0.1115, 0.299], ["O", 0.963, 0.0696, 0.4511], ["O", 0.0195, 0.4538, 0.6498], ["Zr", 0.5943, 0.5107, 0.4066], ["N", 0.6543, 0.9076, 0.2902], ["O", 0.5907, 0.9263, 0.9348], ["O", 0.7897, 0.379, 0.6149], ["O", 0.718, 0.3728, 0.3726], ["O", 0.0806, 0.8421, 0.5494], ["O", 0.4984, 0.4138, 0.2523], ["Zr", 0.8824, 0.4291, 0.7766], ["O", 0.9617, 0.9834, 0.2396], ["O", 0.4585, 0.0956, 0.4399], ["O", 0.7182, 0.1595, 0.9292], ["Zr", 0.032, 0.1394, 0.8077], ["Zr", 0.8554, 0.3101, 0.2667], ["La", 0.0968, 0.3641, 0.0704], ["O", 0.8941, 0.2516, 0.7891], ["O", 0.9857, 0.4667, 0.9112], ["O", 0.6732, 0.0985, 0.7065], ["O", 0.3367, 0.6693, 0.5962], ["Zr", 0.8658, 0.5045, 0.51]]}, "structure_after_r2scan": {"lattice_angstrom": [[11.376, -0.05, 0.068], [-0.05, 11.569, -0.18], [0.068, -0.18, 11.639]], "sites_fractional": [["Zr", 0.6557, 0.5956, 0.708], ["O", 0.8389, 0.5939, 0.6787], ["La", 0.1316, 0.6513, 0.644], ["O", 0.7808, 0.9111, 0.0473], ["O", 0.2336, 0.0377, 0.4751], ["O", 0.4457, 0.1421, 0.6607], ["La", 0.3825, 0.9274, 0.3402], ["La", 0.5938, 0.2844, 0.8028], ["Zr", 0.1054, 0.3471, 0.5342], ["Zr", 0.3768, 0.4855, 0.6046], ["Zr", 0.6529, 0.7747, 0.4203], ["Zr", 0.6824, 0.2328, 0.0789], ["Zr", 0.2763, 0.3497, 0.8204], ["O", 0.821, 0.8471, 0.4266], ["O", 0.5037, 0.872, 0.501], ["O", 0.9286, 0.0157, 0.6897], ["Zr", 0.572, 0.0309, 0.5763], ["O", 0.4592, 0.5799, 0.047], ["La", 0.0913, 0.6351, 0.9667], ["O", 0.9942, 0.6118, 0.478], ["O", 0.7065, 0.4635, 0.8189], ["N", 0.1731, 0.0243, 0.7454], ["O", 0.2275, 0.4889, 0.469], ["O", 0.0211, 0.2565, 0.2078], ["Zr", 0.8054, 0.0014, 0.347], ["N", 0.6657, 0.7785, 0.628], ["Zr", 0.3654, 0.1238, 0.0838], ["Zr", 0.9475, 0.9401, 0.0756], ["O", 0.5549, 0.331, 0.0071], ["Zr", 0.384, 0.5917, 0.8814], ["O", 0.4698, 0.8318, 0.1135], ["N", 0.2156, 0.2624, 0.4083], ["O", 0.136, 0.2623, 0.8819], ["N", 0.5365, 0.1105, 0.1376], ["O", 0.266, 0.3204, 0.6429], ["Zr", 0.0855, 0.0011, 0.5749], ["O", 0.8049, 0.357, 0.1189], ["O", 0.3814, 0.2182, 0.8784], ["N", 0.5333, 0.6602, 0.3285], ["Zr", 0.4199, 0.6723, 0.1996], ["Zr", 0.3414, 0.062, 0.7902], ["O", 0.3115, 0.528, 0.2296], ["O", 0.0647, 0.1996, 0.6174], ["N", 0.9981, 0.0256, 0.9334], ["La", 0.7607, 0.9839, 0.8437], ["N", 0.2852, 0.7331, 0.9166], ["N", 0.5412, 0.5526, 0.5789], ["La", 0.8439, 0.1845, 0.5881], ["O", 0.4463, 0.4268, 0.7687], ["O", 0.4319, 0.9134, 0.7426], ["Zr", 0.4239, 0.4094, 0.0962], ["N", 0.3206, 0.9898, 0.9484], ["O", 0.0692, 0.547, 0.1562], ["N", 0.0557, 0.7618, 0.8018], ["O", 0.9591, 0.3524, 0.431], ["N", 0.5174, 0.6867, 0.8057], ["N", 0.6987, 0.0892, 0.4718], ["Zr", 0.4758, 0.7663, 0.6496], ["N", 0.4383, 0.3502, 0.4693], ["O", 0.2515, 0.5226, 0.7595], ["O", 0.285, 0.0356, 0.2061], ["N", 0.7398, 0.6106, 0.4465], ["Zr", 0.1381, 0.891, 0.8827], ["N", 0.3049, 0.2838, 0.1525], ["Zr", 0.3363, 0.1961, 0.5224], ["Zr", 0.6157, 0.9432, 0.122], ["Zr", 0.3218, 0.3852, 0.3373], ["N", 0.7665, 0.1599, 0.2369], ["La", 0.5851, 0.2134, 0.3424], ["Zr", 0.431, 0.8498, 0.9293], ["O", 0.2847, 0.759, 0.2793], ["La", 0.1309, 0.6296, 0.3206], ["O", 0.2815, 0.4498, 0.9704], ["La", 0.879, 0.7781, 0.5966], ["O", 0.0686, 0.8237, 0.0434], ["La", 0.1173, 0.1124, 0.3014], ["O", 0.9642, 0.0598, 0.4524], ["O", 0.0177, 0.4531, 0.6491], ["Zr", 0.5954, 0.5101, 0.4048], ["N", 0.6485, 0.9088, 0.2889], ["O", 0.5886, 0.9297, 0.9367], ["O", 0.7826, 0.377, 0.6179], ["O", 0.7282, 0.3796, 0.3792], ["O", 0.0829, 0.8347, 0.5466], ["O", 0.5066, 0.4019, 0.2524], ["Zr", 0.8821, 0.4335, 0.7768], ["O", 0.9575, 0.9904, 0.2362], ["O", 0.4614, 0.0942, 0.4421], ["O", 0.7187, 0.1595, 0.9346], ["Zr", 0.0302, 0.1411, 0.8041], ["Zr", 0.8598, 0.306, 0.2675], ["La", 0.0921, 0.3639, 0.0663], ["O", 0.8939, 0.2573, 0.7875], ["O", 0.9851, 0.474, 0.9101], ["O", 0.6722, 0.0989, 0.7076], ["O", 0.3349, 0.6667, 0.6005], ["Zr", 0.858, 0.4934, 0.5074]]}, "run_times": ["r²SCAN and HSE06 on the channel in our DFT code, 2 runs (3 to 12 atoms): 8 to 30 s each on 16 vCPUs (AMD EPYC, Intel Xeon).", "melt, quench and vibrations of the glass with PET-MAD, 6 runs (97 atoms): 1,765 to 2,330 s each on 4 vCPUs (AMD EPYC).", "r²SCAN relaxation of the glass in our DFT code, 6 runs (97 atoms): 179 to 598 s each on 16 vCPUs (AMD EPYC).", "levels of the glass in our DFT code, once with HSE06 and twice with dielectric-dependent PBE0, 6 runs (97 atoms): 242 to 508 s each on 16 vCPUs (AMD EPYC, Intel Xeon).", "melt and quench of the film with PET-MAD, 16 runs (116 atoms): 1,036 to 2,234 s each on 4 vCPUs (AMD EPYC, Intel Xeon).", "relaxation of the sheet on the film with PET-MAD and D3, 16 runs (152 atoms): 264 to 747 s each on 4 vCPUs (AMD EPYC, Intel Xeon).", "r²SCAN+rVV10 relaxation of the stack in our DFT code, 16 runs (152 atoms): 82 to 581 s each on 16 vCPUs (AMD EPYC, Intel Xeon)."]}